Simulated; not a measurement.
{"formula": "Na2NiRh2S6", "space_group": "C2/m", "property": "Bader charges", "method": {"name": "r²SCAN, with Bader's analysis of the density", "program": "our DFT code", "known_error": "In our tests on over 100 crystals, our DFT code's and VASP's mean charges of an element differed by 0.01 e in the median, and by about 0.3 e at most, in perchlorates, where our DFT code's match a calculation with all the electrons."}, "notes": ["A Bader charge is not an oxidation state: in a salt it's usually smaller, and in an alloy it also counts how the atoms share the space.", "Our own script averages the atoms' charges, and gives any maximum of the density on a bond between two like atoms of a non-metal or metalloid to those atoms."], "structure": {"cell": {"a": 6.077, "b": 10.516, "c": 6.757, "beta": 107.69}, "sites": [["Na", "4g", 0, 0.1676, 0], ["Ni", "2c", 0, 0, 0.5], ["Rh", "4h", 0, 0.3324, 0.5], ["S", "4i", 0.259, 0, 0.3144], ["S", "8j", 0.2242, 0.1617, 0.6847]], "relaxed_in": "r²SCAN", "starting_structure": "a calculated one from the Alexandria database"}, "values": {"mean_charges_e": {"Na": 0.86, "Ni": 0.78, "Rh": 0.63, "S": -0.63}, "mean_basin_volumes_Å3": {"Na": 9.5, "Ni": 9.3, "Rh": 14.1, "S": 24.7}}, "ground_state": {"method": "r²SCAN", "program": "our DFT code", "energy_above_hull_meV_per_atom": 28, "magnetic_order": "none"}, "notes_on_the_results": {"notes": ["The remaining notes are on the crystal's structure and ground state.", "At its size, the gap in r²SCAN is typically 20 to 40% too narrow, by our tests, and can be under half the real one."]}, "run_times": {"this_property": ["Our DFT code, r²SCAN single point with Bader charges (11 atoms, 180 k-points): 21 s on 4 vCPUs (Intel Xeon)."]}}